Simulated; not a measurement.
{"formula": "SrInI2Br", "space_group": "Cmcm", "property": "refractive index and optical absorption", "method": {"name": "r²SCAN+rVV10 by independent particles, moved to HSE06's gap, without excitons, local fields, phonons or spin–orbit coupling", "program": "dft", "known_error": "In our tests on 54 crystals with direct gaps over 1.2 eV, it missed the refractive index measured below the gap by 3% on average, while Abbe numbers were about a quarter too high, and absorption near the edge was often only half the measured."}, "notes": ["Local fields would lower the index and the absorption most for light polarised perpendicular to its layers. In our tests on four layered semiconductors, that index less the one within the layers was 0.2 to 0.6 too high, so a large birefringence may be half the real one, and a small one many times too small or of the wrong sign. If p, d or f levels of I form a band edge, spin–orbit coupling mixes them, which can brighten a weak or forbidden transition, though not one that parity forbids, and can shrink the spread between polarisations.", "The onsets share the error of HSE06's gap. In our tests on 31 oxides and halides of Zn, Cd, Ga, In, Ge, Sn or Sb, HSE06's gap was nearly always narrower than the measured one, by 0.55 eV on average.", "Coordinates of k are in the reciprocal axes of the conventional cell.", "The remaining notes are on the crystal's structure and ground state.", "The gap of a halide in r²SCAN+rVV10 is typically 25 to 35% too narrow, by our tests.", "With spin–orbit coupling a gap in r²SCAN+rVV10 is usually too narrow, so it needn't be nearer the real one than the gap without."], "caution": "Some of these results are doubtful; see the notes after them.", "values": {"refractive_index_at_long_wavelengths": 2.1, "electronic_permittivity": 4.39, "refractive_index_at_589_nm": 2.19, "refractive_index_at_589_nm_by_polarisation": {"along a": 2.19, "along b": 2.17, "along c": 2.21}, "birefringence_at_long_wavelengths": 0.026, "birefringence_at_589_nm": 0.039, "abbe_number": 15, "onset_of_direct_absorption_at_1_per_μm_eV": 3.96, "onset_above_band_gap_eV": 0.47, "onset_of_direct_absorption_at_10_per_μm_eV": 4.36, "direct_absorption_at_589_nm_per_μm": 0, "efficiency_of_an_ideal_solar_cell_0.5_μm_thick_by_direct_absorption_percent": 0.1}, "structure": {"cell": {"a": 4.704, "b": 15.125, "c": 11.054}, "sites": [["Sr", "4a", 0, 0, 0], ["In", "4c", 0, 0.2716, 0.25], ["I", "8f", 0, 0.3565, 0.5583], ["Br", "4c", 0, 0.9189, 0.25]], "relaxed_in": "r²SCAN+rVV10", "starting_structure": "a calculated one from the Alexandria database"}, "ground_state": {"method": "r²SCAN+rVV10", "program": "dft", "energy_above_hull_meV_per_atom": 56, "magnetic_order": "none"}, "notes_on_the_results": {"notes": ["Every transition is moved up by 0.43 eV, which makes the least direct gap 3.79 eV, as in HSE06. The band gap in HSE06 is 3.50 eV, and without phonons nothing is absorbed between the two.", "The transition across r²SCAN+rVV10's least direct gap, at a point near k = (0, 0.5, 0), is weak: its Kane energy 2|p|²/m is 0.13 eV, as a mean over polarisations (0.00 along a, 0.38 along b and 0.00 along c). The first transition at that point whose mean Kane energy is 1 eV or more lies 0.80 eV higher.", "Some polarisation reaches 1 per μm at 3.86 eV, and at 4.30 eV all of them do, a spread of 0.44 eV. By axis, it is first reached at 4.30 eV along a, 3.86 eV along b and 3.94 eV along c.", "Up to 11 eV, the mean ε₂, smoothed by 0.1 eV, has peaks of 9.8 at 5.2 eV, 7.1 at 6.0 eV and 4.2 at 8.4 eV.", "Spin–orbit coupling, which is left out, narrows the least direct gap by 0.10 eV, and may move the onsets by as much."]}, "run_times": {"this_property": ["HSE06 single point with band energies (10 atoms, 20 k-points, bands at 6 k-points): 18 s on 16 vCPUs (Intel Xeon).", "r²SCAN+rVV10 single point with independent-particle optics (10 atoms, 48 k-points, 140 bands, k·p interpolation between the k-points): 1.9 min on 4 vCPUs (Intel Xeon).", "r²SCAN+rVV10 single point with independent-particle optics (10 atoms, 48 k-points, 1 k-point for the optics, 36 empty bands): 46 s on 4 vCPUs (Intel Xeon).", "Together these used 16 vCPU-minutes."]}}